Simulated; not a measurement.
{"formula": "YB6", "space_group": "Pm-3m", "property": "phonon spectrum", "method": {"name": "harmonic phonons by finite displacements in r²SCAN", "program": "The DFT code for the forces and phonopy 4.13 for the interpolation, with our own scripts for the force constants and sums", "known_error": "In our tests on crystals that r²SCAN makes metals without moments, the entropy at 298 K was typically 2% from the measured one and at worst 13% too low (13 crystals), the highest optical frequency at Γ, without any longitudinal shift, typically 4% and at worst 14% (14), and the zone's boundary wasn't tested."}, "notes": ["The force constants are from frozen waves at 6 distinct wavevectors, on a superlattice that is at least 14 Å across. The softest waves were calculated again with more k-points.", "The electrons are smeared by 0.15 eV, which weakens any anomaly that comes from the Fermi surface.", "The sums over the modes are given whether or not the crystal survives to each temperature, and leave out anharmonicity, thermal expansion and the electrons' part.", "The k-points can move a metal's low modes far: in our tests a denser mesh raised one by half in one metal, and made a large imaginary one real in another.", "An instability that the Fermi surface causes between the calculated wavevectors could be missed, as could a weak one to a uniform strain.", "The Debye temperature is that of a Debye spectrum with the same mean frequency, and can lie far from the usual one, which rests on the sound waves.", "The dispersion's lines are in the reciprocal axes of the conventional cell, and run from Γ up to the wave that doubles the primitive cell. A point with * is interpolated, which is least sure for the lowest branches, and can make a real mode imaginary."], "caution": "Some of these results are doubtful; see the notes after them.", "structure": {"cell": {"a": 4.089}, "sites": [["Y", "1a", 0, 0, 0], ["B", "6f", 0.1989, 0.5, 0.5]], "relaxed_in": "r²SCAN", "starting_structure": "a calculated one from the Materials Project"}, "values": {"has_imaginary_modes": null, "highest_frequency_cm-1": 1346, "optical_frequencies_at_gamma_cm-1": [117, 117, 117, 518, 518, 518, 577, 577, 577, 719, 719, 719, 888, 888, 888, 1197, 1197, 1346], "frequencies_at_zone_boundary_cm-1": {"X": [10, 68, 68, 218, 218, 405, 405, 454, 526, 557, 557, 574, 717, 739, 739, 844, 938, 938, 1188, 1215, 1299], "M": [49, 64, 64, 193, 283, 416, 416, 489, 489, 598, 604, 604, 730, 730, 746, 779, 909, 976, 1222, 1222, 1254], "R": [62, 62, 62, 187, 187, 187, 610, 610, 610, 614, 614, 614, 725, 725, 725, 774, 774, 989, 1236, 1236, 1236]}, "dispersion_cm-1": {"(ζ, 0, 0)": {"ζ = 0": [0, 0, 0, 117, 117, 117, 518, 518, 518, 577, 577, 577, 719, 719, 719, 888, 888, 888, 1197, 1197, 1346], "ζ = 1/8*": [34, 34, 71, 123, 123, 192, 507, 507, 520, 574, 574, 576, 717, 722, 722, 883, 896, 896, 1196, 1198, 1341], "ζ = 1/4*": [58, 58, 71, 150, 150, 323, 475, 475, 522, 567, 567, 574, 715, 729, 729, 869, 914, 914, 1194, 1203, 1326], "ζ = 3/8*": [45, 66, 66, 193, 193, 419, 431, 431, 525, 560, 560, 574, 716, 736, 736, 852, 931, 931, 1190, 1211, 1309], "ζ = 1/2": [10, 68, 68, 218, 218, 405, 405, 454, 526, 557, 557, 574, 717, 739, 739, 844, 938, 938, 1188, 1215, 1299]}, "(ζ, ζ, 0)": {"ζ = 0": [0, 0, 0, 117, 117, 117, 518, 518, 518, 577, 577, 577, 719, 719, 719, 888, 888, 888, 1197, 1197, 1346], "ζ = 1/8*": [43, 69, 72, 129, 186, 209, 492, 500, 525, 558, 573, 585, 720, 720, 725, 885, 895, 903, 1197, 1199, 1335], "ζ = 1/4": [55, 64, 76, 175, 286, 359, 436, 463, 511, 541, 569, 590, 723, 723, 737, 863, 909, 933, 1199, 1205, 1307], "ζ = 3/8*": [50, 60, 67, 241, 248, 429, 453, 461, 462, 574, 583, 595, 727, 727, 745, 814, 913, 963, 1210, 1216, 1273], "ζ = 1/2": [49, 64, 64, 193, 283, 416, 416, 489, 489, 598, 604, 604, 730, 730, 746, 779, 909, 976, 1222, 1222, 1254]}, "(ζ, ζ, ζ)": {"ζ = 0": [0, 0, 0, 117, 117, 117, 518, 518, 518, 577, 577, 577, 719, 719, 719, 888, 888, 888, 1197, 1197, 1346], "ζ = 1/8*": [65, 71, 71, 191, 191, 223, 475, 510, 510, 561, 561, 591, 722, 722, 723, 891, 891, 907, 1199, 1199, 1330], "ζ = 1/4*": [43, 67, 67, 287, 287, 378, 393, 482, 482, 560, 560, 601, 727, 727, 727, 875, 875, 948, 1206, 1206, 1288], "ζ = 3/8*": [45, 58, 58, 242, 242, 258, 543, 548, 548, 588, 588, 607, 727, 727, 727, 822, 822, 980, 1224, 1224, 1248], "ζ = 1/2": [62, 62, 62, 187, 187, 187, 610, 610, 610, 614, 614, 614, 725, 725, 725, 774, 774, 989, 1236, 1236, 1236]}}, "density_of_states": {"bin_width_cm-1": 100, "percent_of_modes": [14, 2, 8, 5, 9, 18, 1, 15, 6, 8, 0, 2, 11, 1]}, "mean_frequency_cm-1": 607, "mean_frequency_by_element_cm-1": {"Y": 59, "B": 699}, "debye_temperature_of_the_mean_frequency_K": 1165, "widest_gap_cm-1": 199, "branch_groups": [{"branches": 3, "range_cm-1": [0, 77], "kinetic_energy_percent": {"Y": 99}}, {"branches": 9, "range_cm-1": [117, 614], "kinetic_energy_percent": {"B": 100}}, {"branches": 3, "range_cm-1": [715, 746], "kinetic_energy_percent": {"B": 100}}, {"branches": 3, "range_cm-1": [774, 989], "kinetic_energy_percent": {"B": 100}}, {"branches": 3, "range_cm-1": [1188, 1346], "kinetic_energy_percent": {"B": 100}}], "zero_point_energy_meV_per_atom": 113.0, "vibrational_free_energy_meV_per_atom": {"50 K": 113, "100 K": 111, "200 K": 103, "298 K": 91, "600 K": 27, "1000 K": -106}, "vibrational_entropy_J_per_K_mol_atoms": {"50 K": 2.3, "100 K": 5.0, "200 K": 9.6, "298 K": 14.2, "600 K": 26.1, "1000 K": 37.2}, "isochoric_heat_capacity_J_per_K_mol_atoms": {"50 K": 3.0, "100 K": 4.8, "200 K": 9.3, "298 K": 13.5, "600 K": 20.3, "1000 K": 23.0}, "isochoric_specific_heat_at_298_K_J_per_g_K": 0.614, "mean_on_site_force_constant_N_per_m": {"Y": 20, "B": 372}, "rms_displacement_along_one_axis_at_298_K_Å": null, "rms_displacement_along_one_axis_at_0_K_Å": null}, "measured": ["The measured standard entropy is 13.5 J/(K·mol of atoms), at 300 K, from the heat capacity (Lortz et al., arXiv:cond-mat/0510572, 2005).", "A measured entropy includes any share of the spins and of the conduction electrons, and what expansion adds, which a value at a fixed volume leaves out.", "Measured: Debye temperature 570 K (diffraction, x-ray).", "Measured: Debye temperature 706 K (CaB6-type cubic, single crystal, calorimetric, low-temperature specific heat).", "Measured on Y0.142857B0.857143 (alloy, Pm-3m): standard entropy 13.5 J/(mol K) (300 K, relaxation and adiabatic calorimetry).", "Measured on Y0.142857B0.857143 (alloy, Pm-3m): standard entropy 13.5 J/(mol K), or 13.5 J/(K·mol of atoms) (300 K, relaxation and adiabatic calorimetry)."], "ground_state": {"method": "r²SCAN", "program": "dft", "energy_above_hull_meV_per_atom": 13, "magnetic_order": "none"}, "notes_on_the_results": {"notes": ["The zone's boundary is listed only where a wave doubles the cell. The softest mode there has 100% of its kinetic energy on Y, and moves the atoms mostly along the wavevector. Y moves furthest.", "A mode at Γ or on the zone's boundary is too soft, beside the calculation's noise, to be sure of its frequency or that it's real, so the displacements are unsettled and may be far off, and the sums at 50 to 200 K are less sure than the rest."]}, "run_times": {"this_property": ["r²SCAN single point, 2 runs (7 atoms): 3 s (3,456 k-points) and 4 s (12×12×12 k-mesh) on 4 vCPUs.", "r²SCAN single point, 19 runs: from 7 s (7 atoms, 12×12×12 k-mesh) to 61 s (28 atoms, 432 k-points) on 16 vCPUs, summing to 10 min.", "phonopy, phonon spectrum and thermal properties from given force constants (7 atoms): 2 s on 4 vCPUs (AMD EPYC).", "phonopy, phonon density of states from given force constants (7 atoms): 1 s on 4 vCPUs (AMD EPYC).", "phonopy, phonon dispersion from given force constants (7 atoms): 1 s on 4 vCPUs (AMD EPYC).", "Together these used 2.8 vCPU-hours."]}}